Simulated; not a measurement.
{"series": "Core levels of the products of the adsorption of the compounds MF3 on bare Al(111)", "what_changes": "the central atom M", "about": "These values are gathered from the members' own records, and the series may have further members that aren't given here. A pair of members is compared in the methods that have both. The methods disagree on it if two put it in opposite orders, each by more than any stated margin, and it's otherwise too close to tell if one is within that margin. Signs are counted likewise. A percentage is null where the mean size is within the margin. Agreement between methods doesn't show that they're right.", "quantities": [{"quantity": "F 1s binding energy from the Fermi level, in eV", "methods_and_checks": ["Plane-wave PAW DFT in VASP 6.6.1, as the difference of total energies with and without a core hole, corrected on a surface for the hole's periodic images. Each functional takes the same structure, which r²SCAN+rVV10 in our DFT code relaxed, mostly from a learned potential's proposal. Each element's binding energies are tied to one measured line, so the functionals' agreement on their size shows little, and it's their changes between members that test them. The runs have a frozen core, and on our test molecules r²SCAN's 2p shifts of Al, Si, P and S were on average 6 to 7% larger than all-electron PySCF's, by up to 0.6 eV, and some metals' were off by as large a share or more. A small shift whose initial- and final-state parts nearly cancel can be off by a larger one. A member with unlike atoms of an element gives the sort that its note names. Unless the quantity names an element, that atom can be of another element from one member to the next, as the one that binds comes first. Outside metals each face has its own zero, its vacuum level, so a change of binding energy between faces includes that of their potentials, and spectra wouldn't show it as it stands. Members can differ in their site and coverage, and their own records have the known errors."], "members": [{"member": "NF3", "note": "1s of F, bonded to 2 Al of the surface; its sort is unchecked against measurements", "r²SCAN": 686.03, "RPBE": 685.88, "PBEsol": 686.01}, {"member": "ClF3", "note": "1s of F, bonded to 2 Al of the surface; its sort is unchecked against measurements", "r²SCAN": 685.6, "RPBE": 685.47, "PBEsol": 685.61}], "agreement": {"margin": 0.1, "all methods": {"on_each_member's_sign": {"agree": 2, "disagree": 0}, "on_each_pair's_order": {"agree": 1, "disagree": 0}}, "RPBE against r²SCAN": {"on_each_member's_sign": {"agree": 2, "disagree": 0}, "on_each_pair's_order": {"agree": 1, "disagree": 0}, "mean_difference": -0.14, "mean_absolute_difference_as_percent_of_the_mean_size": 0.0, "mean_absolute_difference_in_changes_between_members_as_percent_of_their_mean_size": 4.7}, "PBEsol against r²SCAN": {"on_each_member's_sign": {"agree": 2, "disagree": 0}, "on_each_pair's_order": {"agree": 1, "disagree": 0}, "mean_difference": -0.005, "mean_absolute_difference_as_percent_of_the_mean_size": 0.0, "mean_absolute_difference_in_changes_between_members_as_percent_of_their_mean_size": 7.0}}}, {"quantity": "shift of the named atom's line from the free molecule's, in eV", "methods_and_checks": ["Plane-wave PAW DFT in VASP 6.6.1, as the difference of total energies with and without a core hole, corrected on a surface for the hole's periodic images. Each functional takes the same structure, which r²SCAN+rVV10 in our DFT code relaxed, mostly from a learned potential's proposal. Each element's binding energies are tied to one measured line, so the functionals' agreement on their size shows little, and it's their changes between members that test them. The runs have a frozen core, and on our test molecules r²SCAN's 2p shifts of Al, Si, P and S were on average 6 to 7% larger than all-electron PySCF's, by up to 0.6 eV, and some metals' were off by as large a share or more. A small shift whose initial- and final-state parts nearly cancel can be off by a larger one. A member with unlike atoms of an element gives the sort that its note names. Unless the quantity names an element, that atom can be of another element from one member to the next, as the one that binds comes first. Outside metals each face has its own zero, its vacuum level, so a change of binding energy between faces includes that of their potentials, and spectra wouldn't show it as it stands. Members can differ in their site and coverage, and their own records have the known errors."], "members": [{"member": "NF3", "note": "1s of F, bonded to 2 Al of the surface; counted from free NF3's F bonded to N; its sort is unchecked against measurements", "r²SCAN": -4.7, "RPBE": -4.75, "PBEsol": -4.67}, {"member": "ClF3", "note": "2p3/2 of Cl, bonded to 2 Al of the surface; counted from free ClF3's Cl bonded to 3 F; its sort is unchecked against measurements", "r²SCAN": -9.41, "RPBE": -9.26, "PBEsol": -9.17}], "agreement": {"margin": 0.1, "all methods": {"on_each_member's_sign": {"agree": 2, "disagree": 0}, "on_each_pair's_order": {"agree": 1, "disagree": 0}}, "RPBE against r²SCAN": {"on_each_member's_sign": {"agree": 2, "disagree": 0}, "on_each_pair's_order": {"agree": 1, "disagree": 0}, "mean_difference": 0.05, "mean_absolute_difference_as_percent_of_the_mean_size": 1.4, "mean_absolute_difference_in_changes_between_members_as_percent_of_their_mean_size": 4.2}, "PBEsol against r²SCAN": {"on_each_member's_sign": {"agree": 2, "disagree": 0}, "on_each_pair's_order": {"agree": 1, "disagree": 0}, "mean_difference": 0.135, "mean_absolute_difference_as_percent_of_the_mean_size": 1.9, "mean_absolute_difference_in_changes_between_members_as_percent_of_their_mean_size": 4.5}}}, {"quantity": "shift from the substrate's own line, of a surface atom that the species has changed, in eV", "methods_and_checks": ["Plane-wave PAW DFT in VASP 6.6.1, as the difference of total energies with and without a core hole, corrected on a surface for the hole's periodic images. Each functional takes the same structure, which r²SCAN+rVV10 in our DFT code relaxed, mostly from a learned potential's proposal. Each element's binding energies are tied to one measured line, so the functionals' agreement on their size shows little, and it's their changes between members that test them. The runs have a frozen core, and on our test molecules r²SCAN's 2p shifts of Al, Si, P and S were on average 6 to 7% larger than all-electron PySCF's, by up to 0.6 eV, and some metals' were off by as large a share or more. A small shift whose initial- and final-state parts nearly cancel can be off by a larger one. A member with unlike atoms of an element gives the sort that its note names. Unless the quantity names an element, that atom can be of another element from one member to the next, as the one that binds comes first. Outside metals each face has its own zero, its vacuum level, so a change of binding energy between faces includes that of their potentials, and spectra wouldn't show it as it stands. Members can differ in their site and coverage, and their own records have the known errors."], "members": [{"member": "NF3", "note": "2p3/2 of surface Al bonded to 2 Al, and to 2 F and N of the species; its sort is unchecked against measurements", "r²SCAN": 1.11, "RPBE": 1.09, "PBEsol": 1.03}, {"member": "ClF3", "note": "2p3/2 of surface Al bonded to 2 Al, and to 3 F and Cl of the species; its sort is unchecked against measurements", "r²SCAN": 1.85, "RPBE": 1.78, "PBEsol": 1.69}], "agreement": {"margin": 0.1, "all methods": {"on_each_member's_sign": {"agree": 2, "disagree": 0}, "on_each_pair's_order": {"agree": 1, "disagree": 0}}, "RPBE against r²SCAN": {"on_each_member's_sign": {"agree": 2, "disagree": 0}, "on_each_pair's_order": {"agree": 1, "disagree": 0}, "mean_difference": -0.045, "mean_absolute_difference_as_percent_of_the_mean_size": 3.0, "mean_absolute_difference_in_changes_between_members_as_percent_of_their_mean_size": 6.8}, "PBEsol against r²SCAN": {"on_each_member's_sign": {"agree": 2, "disagree": 0}, "on_each_pair's_order": {"agree": 1, "disagree": 0}, "mean_difference": -0.12, "mean_absolute_difference_as_percent_of_the_mean_size": 8.1, "mean_absolute_difference_in_changes_between_members_as_percent_of_their_mean_size": 10.8}}}]}